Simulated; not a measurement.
{"formula": "LaFe4Sb12", "space_group": "Im-3", "property": "relaxed structure and ground state", "method": {"name": "rVV10", "program": "VASP 6.6.1", "in_general": "The crystal is relaxed with density functional theory in VASP, a plane-wave PAW code, using rVV10, a nonlocal van der Waals functional, with spin. DFT starts from a learned potential's guess (PET-MAD or PET-OMat) where that lies near the starting structure, and from the starting structure too where the guess goes far. A few collinear magnetic orders are tried wherever a moment survives, and the relaxation keeps the starting symmetry unless such an order lowers it. All this is at 0 K, for perfectly ordered crystals, without zero-point energy, spin–orbit coupling or a Hubbard U. VASP gives the energies, forces and stresses, and our own optimiser moves the atoms and the cell, with the stress corrected for the finite cutoff.", "caveats": ["This functional's exchange is a GGA's, which makes a magnetic insulator's gap far too narrow, or closes it. In our test rev-vdW-DF2 gave NiCl₂ 1.0 eV, where HSE06 gave 4.2."]}, "notes": ["This functional's exchange is a GGA's, which makes a magnetic insulator's gap far too narrow, or closes it. In our test rev-vdW-DF2 gave NiCl₂ 1.0 eV, where HSE06 gave 4.2."], "caution": "Some of these results are doubtful; see the notes after them.", "values": {"volume_Å3_per_atom": 23.63, "density_g_per_cm3": 7.54, "formation_energy_eV_per_atom": -0.145, "band_gap_eV": 0.0, "magnetic_order": "ferromagnetic", "net_spin_moment_μB_per_formula_unit": 0.99, "largest_atomic_spin_moment_μB": 0.35}, "structure": {"cell": {"a": 9.296}, "sites": [["La", "2a", 0, 0, 0], ["Fe", "8c", 0.25, 0.25, 0.25], ["Sb", "24g", 0, 0.162, 0.3349]], "relaxed_in": "rVV10", "starting_structure": "a calculated one from the Materials Project", "before_relaxation": {"space_group": "Im-3", "cell": {"a": 9.139}, "sites": [["La", "2a", 0, 0, 0], ["Fe", "8c", 0.25, 0.25, 0.25], ["Sb", "24g", 0, 0.1626, 0.3357]]}}, "notes_on_the_results": {"notes": ["Relaxed LaFe₄Sb₁₂: space group Im-3, 17 atoms in the primitive cell, 23.63 Å³ per atom, 7.54 g/cm³", "Neighbours: La has 12 Sb at 3.46 Å [distorted icosahedron]. Fe has 6 Sb at 2.59 Å [octahedron, angles 85 to 95°]. Sb has 2 Fe at 2.59 Å (128° apart), 2 Sb at 3.01 and 3.07 Å and 1 La at 3.46 Å.", "Formation energy: −0.145 eV per atom, from double hcp La (space group P6_3/mmc), ferromagnetic bcc Fe (space group Im-3m) and rhombohedral Sb (space group R-3m).", "Magnetism: ferromagnetic, with a net moment of 0.99 μB per formula unit (μ₀M = 0.029 T). The moments within atomic spheres, whose radii are about 0.4 of each atom's shortest bond and so grow with it, are La −0.07, Fe 0.35 μB. DFT often gives a metal weak moments that the real one lacks, so these may not be real.", "This is the lowest state found from ten collinear starts. On the structure relaxed from parallel spins, rougher runs with fewer k-points give the states these energies in meV per Fe, by the share of Fe–Fe pairs that are opposed: parallel, 0; all at 4.65 Å and none at 6.57 Å, +6.3; 2/3 at 4.65 Å and 2/3 at 6.57 Å, +9.5; 2/3 at 4.65 Å and half at 6.57 Å (0.2 μB on only half of the Fe), +10.5. With the full k-points, and relaxed only where that promised a gain, the best other state lies 7.9 meV per Fe higher. The list leaves out the state without moments, which lies at +11.7.", "Band gap (rVV10): none, so it is a metal. The density of states at the Fermi level, averaged over about 0.1 eV, is 0.56 per eV per atom. Its spin polarisation is 98%, in favour of the minority spin. It isn't a half-metal: the majority spin has a gap of 0.50 eV, but the Fermi level lies 0.05 eV below it."]}, "run_times": {"this_calculation": ["VASP, rVV10 single point, 15 runs: from 72 s (17 atoms, 4×4×4 k-mesh, light settings) to 3.7 h (34 atoms, 54 k-points, spin-polarised) on 32 vCPUs, summing to 9.2 h.", "The learned potential PET-OMat, finite-difference Hessian to precondition DFT's relaxation, 5 runs: from 12 s to 17 s (both of those: 34 atoms) on 4 vCPUs, summing to 70 s.", "VASP, rVV10 relaxation, 3 runs (spin-polarised): from 9.4 min (17 atoms, 4×4×4 k-mesh, 3 steps) to 7.9 h (34 atoms, 30 k-points, 8 steps) on 32 vCPUs (AMD EPYC), summing to 14 h.", "VASP, rVV10 relaxation, unfinished, 2 runs (34 atoms, spin-polarised): 5.0 h (3×3×3 k-mesh) and 10 h (108 k-points) on 32 vCPUs.", "VASP, rVV10 single point with band energies (17 atoms, 6×6×6 k-mesh, bands at 47 k-points, spin-polarised): 28 min on 32 vCPUs (AMD EPYC).", "Together these used 1227 vCPU-hours."]}}